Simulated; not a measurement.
{"subject": "Diffusion of Pd along the coincidence interface of Cu(111) with Al-terminated α-Al2O3(0001)", "series": ["Solutes and the host's own atoms diffusing along the coincidence interface of Cu(111) with Al-terminated α-Al2O3(0001), in which the moving element changes", "Diffusion of Pd along interfaces of Cu (fcc), in which the liner or cap changes"], "method": "Plane-wave PAW r²SCAN, at a cutoff of 540 eV, with no spin–orbit coupling, zero-point energy, tunnelling or entropy. The periodic cell has 175 sites and one defect, 9.1 Å from its images. Its size is fixed, as are the atoms at its second interface, 15.0 Å away through the Cu and 10.1 Å on the other side. The perfect crystal's cell has 108 sites, and meshes that are about as dense. A learned potential proposed the defect's forms and the hops between them, some of several atoms at once, from 4.5 Å into the Cu, where heights are negative, to 1.0 Å beyond the interface. The guest wasn't tried on the sites of the Al2O3 or inside that, where it may lie lower. An optimiser of ours then relaxed on r²SCAN's forces the forms that might be lowest, and the forms and saddles of the lowest routes, aiming at 0.03 eV/Å, on 6 k-points and with a Gaussian smearing of 0.25 eV. Those runs had no spin. It passed by those of the host's hops that the potential, corrected by the case's DFT results, put about 0.3 eV or more under their route's top. Hops in which atoms pass from site to site in a ring round the cell were left out. Each relaxed hop was traced from end to end, in steps that move no atom by more than about 1 Å, so a short one may have no points but its ends and its top. No frequencies were calculated. Each energy is a single point on 33 k-points, with a search for lower electronic states, extrapolated from a smearing of 0.15 eV. There the program solves a few k-points and interpolates to the rest, and the search's trials take a coarser mesh. The other methods are such single points on r²SCAN's deciding structures, on 33 k-points, scaled to their own volume of Cu: PBEsol (510 eV, lengths × 0.9964) and RPBE (510 eV, lengths × 1.0269). Lengths, charges and moments are r²SCAN's. A route is a chain of hops that carries Pd on without end, at least partly along the named direction, and its migration barrier is its highest point over that defect's lowest form. A guest and its vacancy or extra atom travel together, within about half the cell's width, so routes on which they part are left out. Each activation energy counts from the lowest state in its own cell, so where the interface binds the mover it can have a higher one than the crystal and still carry more. An activation energy adds the cost of forming that defect from the lowest state of Pd in the same cell, with the host's atoms taken from or given to the perfect crystal.", "known_errors": "In random cases without a gap, a second search, twice as hard and on another potential, changed the easiest direction's value by 0.03 eV on average (2% of the mean value), and by over 0.1 eV in 4 of 32, and the other direction's by 0.02 eV on average (1% of the mean value), and by over 0.1 eV in 3 of 32. In tests, mostly of metals' grain boundaries, a new search in a cell of about twice the area changed the easiest direction's value by 0.15 eV on average (8% of the mean value), and by over 0.1 eV in 7 of 12, and the other direction's by 0.13 eV on average (6% of the mean value), and by over 0.1 eV in 3 of 11. One ordered boundary or interface at 0 K isn't a real one, which is more disordered and has many routes.", "lab_check": "This sort missed its lab check, of activation energies along wires' interfaces. Differences between liners or caps were off by 0.39 eV, or 128% of their measured size. Real liners and caps are often amorphous, and ours are crystals.", "clean_interface": {"method": "r²SCAN", "surface_cells_of_wire_and_partner": [13, 4], "angle_between_their_shortest_lattice_vectors_deg": 13.9, "wire_strain_percent": 0, "partner_principal_strains_percent": [-4.2, -4.2], "wire_thickness_A": 15.0, "partner_thickness_A": 10.1, "wire_atoms_in_a_full_layer": 13, "wire_atoms_added_at_the_interface": 4, "wires_outer_layers": [{"atoms": 4, "spacing_from_the_partners_first_layer_A": 0.79}, {"atoms": 13, "spacing_from_the_partners_first_layer_A": 2.64}], "pairs_across_the_interface": {"Cu-Al": {"shortest_A": 2.63, "within_3.04_A": {"pairs_per_nm2": 30.6, "mean_A": 2.77}}, "Cu-O": {"shortest_A": 2.0, "within_2.38_A": {"pairs_per_nm2": 16.7, "mean_A": 2.08}}}, "work_of_parting_one_layer_within_the_wire_J_m2": 2.94, "found_by": "learned potentials' searches over translations and the number of the wire's atoms, with the lowest forms relaxed in r²SCAN. The orientation and termination were chosen, and the interface was kept sharp."}, "in_the_perfect_crystal": [{"defect": "Pd on a site", "searched": {"PET-MAD": {"starts": 5, "forms": 1}, "r²SCAN": {"forms": 1}}, "forms": [{"form": "A", "Pd": {"neighbours_A": {"Cu": [2.57, 2.57, 2.57, 2.57, 2.57, 2.57, 2.57, 2.57, 2.57, 2.57, 2.57, 2.58]}, "next_atom_beyond_those_A": 3.57, "Voronoi_volume_A3": 12.0, "from_the_nearest_Cu_site_A": 0.0, "Bader_charge_e": -0.42}, "over_the_lowest_form_eV": {"r²SCAN": 0.0}}], "lowest_form_over_the_lowest_state_of_Pd_here_eV": {"r²SCAN": 0.0, "PBEsol": 0.0, "RPBE": 0.0}}, {"defect": "Pd in place of Cu, with one Cu vacancy", "searched": {"PET-MAD": {"starts": 20, "forms": 6, "paths": 8}, "r²SCAN": {"forms": 6, "paths": 2}}, "forms": [{"form": "A", "Pd": {"neighbours_A": {"Cu": [2.53, 2.53, 2.54, 2.54, 2.56, 2.57, 2.6, 2.6, 2.6, 2.6, 2.62]}, "next_atom_beyond_those_A": 3.48, "Voronoi_volume_A3": 13.0, "from_the_nearest_Cu_site_A": 0.09, "Bader_charge_e": -0.4}, "emptiest_Cu_site_before_it_was_emptied": {"neighbours_A": {"Cu": [2.53, 2.53, 2.53, 2.53, 2.53, 2.53, 2.53, 2.53, 2.53, 2.53, 2.53, 2.53]}, "next_atom_beyond_those_A": 3.58, "Voronoi_volume_A3": 11.4}, "nearest_atom_to_that_site_now_A": 2.44, "Pd_to_that_A": 2.44, "over_the_lowest_form_eV": {"r²SCAN": 0.0}}, {"form": "B", "Pd": {"neighbours_A": {"Cu": [2.57, 2.57, 2.57, 2.57, 2.57, 2.57, 2.57, 2.58, 2.58, 2.58, 2.58, 2.58]}, "next_atom_beyond_those_A": 3.57, "Voronoi_volume_A3": 12.1, "from_the_nearest_Cu_site_A": 0.01, "Bader_charge_e": -0.42}, "emptiest_Cu_site_before_it_was_emptied": {"neighbours_A": {"Cu": [2.53, 2.53, 2.53, 2.53, 2.53, 2.53, 2.53, 2.53, 2.53, 2.53, 2.53, 2.53]}, "next_atom_beyond_those_A": 3.58, "Voronoi_volume_A3": 11.4}, "nearest_atom_to_that_site_now_A": 2.48, "Pd_to_that_A": 6.68, "over_the_lowest_form_eV": {"r²SCAN": 0.02}}, {"form": "C", "Pd": {"neighbours_A": {"Cu": [2.56, 2.56, 2.56, 2.56, 2.57, 2.57, 2.57, 2.57, 2.57, 2.57, 2.57, 2.57]}, "next_atom_beyond_those_A": 3.57, "Voronoi_volume_A3": 12.0, "from_the_nearest_Cu_site_A": 0.01, "Bader_charge_e": -0.43}, "emptiest_Cu_site_before_it_was_emptied": {"neighbours_A": {"Cu": [2.53, 2.53, 2.53, 2.53, 2.53, 2.53, 2.53, 2.53, 2.53, 2.53, 2.53, 2.53]}, "next_atom_beyond_those_A": 3.58, "Voronoi_volume_A3": 11.4}, "nearest_atom_to_that_site_now_A": 2.5, "Pd_to_that_A": 3.57, "over_the_lowest_form_eV": {"r²SCAN": 0.04}}], "lowest_form_over_the_lowest_state_of_Pd_here_eV": {"r²SCAN": 1.12, "PBEsol": 1.23, "RPBE": 0.98}, "main_hops": [{"hop": 1, "between_forms": ["A", "A"], "atoms_that_move_A": [["Pd", 2.36]], "Pd_at_the_top": {"neighbours_A": {"Cu": [2.42, 2.42, 2.42, 2.42, 2.74, 2.74, 2.74, 2.74]}, "next_atom_beyond_those_A": 3.29, "Voronoi_volume_A3": 15.0, "Bader_charge_e": -0.29}, "top_over_its_two_ends_eV": {"r²SCAN": [0.95, 0.95]}, "top_over_the_lowest_form_eV": {"r²SCAN": 0.95}}], "lowest_route_in_any_direction": {"hops_in_a_repeat": 5, "repeat_A": 2.53, "highest_hop": 1, "migration_barrier_eV": {"r²SCAN": 0.95, "PBEsol": 0.98, "RPBE": 0.84}}}, {"defect": "Pd as an interstitial, or on a site beside an interstitial Cu atom", "not_calculated": "The learned potential put this defect's forms, and any routes that it found, over 1 eV above another's."}], "at_the_interface": [{"defect": "Pd on a site", "searched": {"PET-MAD": {"starts": 28, "forms": 12}, "r²SCAN": {"forms": 4}}, "forms": [{"form": "A", "Pd": {"height_A": -1.36, "neighbours_A": {"Al": [2.54], "Cu": [2.55, 2.56, 2.58, 2.58, 2.59, 2.62, 2.65, 2.69, 2.72, 2.72]}, "next_atom_beyond_those_A": 3.26, "Voronoi_volume_A3": 13.4, "from_the_nearest_Cu_site_A": 0.17, "Bader_charge_e": -0.76}, "over_the_lowest_form_eV": {"r²SCAN": 0.0}}]}, {"defect": "Pd in place of Cu, with one Cu vacancy", "searched": {"PET-MAD": {"starts": 292, "forms": 233, "paths": 510}, "r²SCAN": {"forms": 22, "paths": 15, "further_tops_looked_at": 10}}, "forms": [{"form": "A", "Pd": {"height_A": -1.36, "neighbours_A": {"Cu": [2.56, 2.59, 2.59, 2.59, 2.59, 2.61, 2.63, 2.65, 2.68, 2.71], "Al": [2.56]}, "next_atom_beyond_those_A": 3.37, "Voronoi_volume_A3": 13.4, "from_the_nearest_Cu_site_A": 0.27, "Bader_charge_e": -0.76}, "emptiest_Cu_site_before_it_was_emptied": {"height_A": 0.31, "neighbours_A": {"O": [2.0, 2.07, 2.19], "Cu": [2.27, 2.49, 2.49]}, "next_atom_beyond_those_A": 2.63, "Voronoi_volume_A3": 11.8}, "nearest_atom_to_that_site_now_A": 1.86, "Pd_to_that_A": 3.58, "over_the_lowest_form_eV": {"r²SCAN": 0.0}}, {"form": "B", "Pd": {"height_A": -1.34, "neighbours_A": {"Cu": [2.54, 2.56, 2.56, 2.59, 2.6, 2.61, 2.65, 2.66, 2.71], "Al": [2.55]}, "next_atom_beyond_those_A": 3.05, "Voronoi_volume_A3": 13.9, "from_the_nearest_Cu_site_A": 0.33, "Bader_charge_e": -0.74}, "emptiest_Cu_site_before_it_was_emptied": {"height_A": 0.31, "neighbours_A": {"O": [2.0, 2.07, 2.19], "Cu": [2.27, 2.49, 2.49]}, "next_atom_beyond_those_A": 2.63, "Voronoi_volume_A3": 11.8}, "nearest_atom_to_that_site_now_A": 1.86, "Pd_to_that_A": 2.6, "over_the_lowest_form_eV": {"r²SCAN": 0.02}}, {"form": "C", "Pd": {"height_A": -1.32, "neighbours_A": {"Cu": [2.53, 2.56, 2.57, 2.6, 2.62, 2.62, 2.63, 2.65, 2.69, 2.7], "Al": [2.65]}, "next_atom_beyond_those_A": 3.23, "Voronoi_volume_A3": 13.7, "from_the_nearest_Cu_site_A": 0.34, "Bader_charge_e": -0.71}, "emptiest_Cu_site_before_it_was_emptied": {"height_A": 0.31, "neighbours_A": {"O": [2.0, 2.07, 2.19], "Cu": [2.27, 2.49, 2.49]}, "next_atom_beyond_those_A": 2.63, "Voronoi_volume_A3": 11.8}, "nearest_atom_to_that_site_now_A": 1.82, "Pd_to_that_A": 3.06, "over_the_lowest_form_eV": {"r²SCAN": 0.11}}, {"form": "D", "Pd": {"height_A": -1.35, "neighbours_A": {"Cu": [2.51, 2.56, 2.6, 2.61, 2.65, 2.67, 2.67, 2.76, 2.76, 2.97], "Al": [2.54]}, "next_atom_beyond_those_A": 3.45, "Voronoi_volume_A3": 14.4, "from_the_nearest_Cu_site_A": 0.27, "Bader_charge_e": -0.74}, "emptiest_Cu_site_before_it_was_emptied": {"height_A": -1.56, "neighbours_A": {"Cu": [2.39, 2.45, 2.51, 2.51, 2.53, 2.53, 2.53, 2.54, 2.55, 2.57]}, "next_atom_beyond_those_A": 3.26, "Voronoi_volume_A3": 12.9}, "nearest_atom_to_that_site_now_A": 2.2, "Pd_to_that_A": 2.28, "over_the_lowest_form_eV": {"r²SCAN": 0.81}}, {"form": "E", "Pd": {"height_A": -1.4, "neighbours_A": {"Cu": [2.49, 2.5, 2.54, 2.58, 2.59, 2.6, 2.65, 2.65, 2.65, 2.68], "Al": [2.98]}, "next_atom_beyond_those_A": 3.49, "Voronoi_volume_A3": 13.9, "from_the_nearest_Cu_site_A": 0.29, "Bader_charge_e": -0.47}, "emptiest_Cu_site_before_it_was_emptied": {"height_A": -1.44, "neighbours_A": {"Cu": [2.48, 2.48, 2.49, 2.53, 2.57, 2.58, 2.59, 2.6, 2.6, 2.63]}, "next_atom_beyond_those_A": 2.92, "Voronoi_volume_A3": 13.3}, "nearest_atom_to_that_site_now_A": 2.19, "Pd_to_that_A": 4.19, "over_the_lowest_form_eV": {"r²SCAN": 1.25}}, {"form": "F", "Pd": {"height_A": -1.45, "neighbours_A": {"Cu": [2.49, 2.5, 2.58, 2.58, 2.6, 2.61, 2.61, 2.65, 2.65]}, "next_atom_beyond_those_A": 3.09, "Voronoi_volume_A3": 15.8, "from_the_nearest_Cu_site_A": 0.19, "Bader_charge_e": -0.4}, "emptiest_Cu_site_before_it_was_emptied": {"height_A": -1.44, "neighbours_A": {"Cu": [2.48, 2.48, 2.49, 2.53, 2.57, 2.58, 2.59, 2.6, 2.6, 2.63]}, "next_atom_beyond_those_A": 2.92, "Voronoi_volume_A3": 13.3}, "nearest_atom_to_that_site_now_A": 2.44, "Pd_to_that_A": 2.48, "over_the_lowest_form_eV": {"r²SCAN": 1.27}}, {"form": "G", "Pd": {"height_A": -1.39, "neighbours_A": {"Cu": [2.46, 2.5, 2.53, 2.6, 2.63, 2.66, 2.68, 2.71, 2.72], "Al": [2.83]}, "next_atom_beyond_those_A": 3.42, "Voronoi_volume_A3": 15.1, "from_the_nearest_Cu_site_A": 0.46, "Bader_charge_e": -0.6}, "emptiest_Cu_site_before_it_was_emptied": {"height_A": -1.46, "neighbours_A": {"Cu": [2.48, 2.49, 2.51, 2.53, 2.54, 2.55, 2.57, 2.59, 2.6, 2.64], "Al": [2.68]}, "next_atom_beyond_those_A": 3.42, "Voronoi_volume_A3": 12.6}, "nearest_atom_to_that_site_now_A": 2.12, "Pd_to_that_A": 2.12, "over_the_lowest_form_eV": {"r²SCAN": 1.39}}], "main_hops": [{"hop": 1, "between_forms": ["G", "D"], "atoms_that_move_A": [["Pd", 1.89]], "Pd_at_the_top": {"height_A": -1.34, "neighbours_A": {"Cu": [2.4, 2.44, 2.49, 2.54, 2.79, 2.94], "Al": [2.58]}, "next_atom_beyond_those_A": 3.09, "Voronoi_volume_A3": 16.2, "Bader_charge_e": -0.65}, "top_over_its_two_ends_eV": {"r²SCAN": [0.31, 0.9]}, "top_over_the_lowest_form_eV": {"r²SCAN": 1.71}}, {"hop": 2, "between_forms": ["E", "F"], "atoms_that_move_A": [["Cu", 2.2]], "Cu_at_the_top": {"height_A": -1.4, "neighbours_A": {"Cu": [2.31, 2.41, 2.41, 2.44, 2.84, 2.88], "Al": [2.63]}, "next_atom_beyond_those_A": 3.23, "Voronoi_volume_A3": 16.6, "Bader_charge_e": -0.22}, "top_over_its_two_ends_eV": {"r²SCAN": [0.5, 0.47]}, "top_over_the_lowest_form_eV": {"r²SCAN": 1.75}}], "lowest_route_along_[-101]": {"hops_in_a_repeat": 32, "repeat_A": {"[-101]": 2.53, "[1-21]": 8.76}, "highest_hop": 2, "migration_barrier_eV": {"r²SCAN": 1.75, "PBEsol": 1.87, "RPBE": 1.65}}, "lowest_route_along_[1-21]": {"hops_in_a_repeat": 32, "repeat_A": {"[-101]": 2.53, "[1-21]": 8.76}, "highest_hop": 2, "migration_barrier_eV": {"r²SCAN": 1.75, "PBEsol": 1.87, "RPBE": 1.65}}}, {"defect": "Pd as an interstitial, or on a site beside an interstitial Cu atom", "searched": {"PET-MAD": {"starts": 176, "forms": 46, "paths": 304}, "r²SCAN": {"forms": 9, "paths": 5, "further_tops_looked_at": 3}}, "forms": [{"form": "A", "Pd": {"height_A": -1.33, "neighbours_A": {"Al": [2.52], "Cu": [2.56, 2.57, 2.59, 2.59, 2.62, 2.63, 2.67, 2.76, 2.76, 2.77, 2.83]}, "next_atom_beyond_those_A": 3.23, "Voronoi_volume_A3": 13.3, "from_the_nearest_Cu_site_A": 0.19, "Bader_charge_e": -0.77}, "Cu_atom_farthest_off_a_site": {"height_A": 0.11, "neighbours_A": {"O": [2.12, 2.36, 2.42], "Cu": [2.31, 2.35, 2.58, 2.62, 2.66, 2.68], "Al": [2.65, 2.75]}, "next_atom_beyond_those_A": 2.83, "Voronoi_volume_A3": 11.3, "from_the_nearest_Cu_site_A": 2.07}, "Pd_to_that_A": 2.83, "host_atoms_well_off_their_sites": 1, "over_the_lowest_form_eV": {"r²SCAN": 0.0}}, {"form": "B", "Pd": {"height_A": -1.33, "neighbours_A": {"Al": [2.51], "Cu": [2.55, 2.57, 2.57, 2.59, 2.6, 2.66, 2.68, 2.74, 2.77, 2.78]}, "next_atom_beyond_those_A": 3.14, "Voronoi_volume_A3": 13.6, "from_the_nearest_Cu_site_A": 0.25, "Bader_charge_e": -0.74}, "Cu_atom_farthest_off_a_site": {"height_A": 0.1, "neighbours_A": {"O": [2.07, 2.41, 2.48], "Cu": [2.32, 2.35, 2.49, 2.56, 2.67, 2.74], "Al": [2.65, 2.77, 2.78]}, "next_atom_beyond_those_A": 3.08, "Voronoi_volume_A3": 11.5, "from_the_nearest_Cu_site_A": 2.06}, "Pd_to_that_A": 3.23, "host_atoms_well_off_their_sites": 1, "over_the_lowest_form_eV": {"r²SCAN": 0.02}}, {"form": "C", "Pd": {"height_A": -1.34, "neighbours_A": {"Al": [2.51], "Cu": [2.55, 2.55, 2.59, 2.6, 2.6, 2.67, 2.67, 2.75, 2.76, 2.76]}, "next_atom_beyond_those_A": 3.14, "Voronoi_volume_A3": 13.6, "from_the_nearest_Cu_site_A": 0.32, "Bader_charge_e": -0.75}, "Cu_atom_farthest_off_a_site": {"height_A": 0.24, "neighbours_A": {"O": [2.15, 2.16, 2.22], "Cu": [2.32, 2.35, 2.47], "Al": [2.62]}, "next_atom_beyond_those_A": 2.7, "Voronoi_volume_A3": 10.9, "from_the_nearest_Cu_site_A": 2.13}, "Pd_to_that_A": 5.21, "host_atoms_well_off_their_sites": 1, "over_the_lowest_form_eV": {"r²SCAN": 0.1}}, {"form": "D", "Pd": {"height_A": -0.02, "neighbours_A": {"O": [2.25, 2.6, 2.63], "Cu": [2.38, 2.39, 2.5, 2.59, 2.7, 2.78, 2.94], "Al": [2.59, 2.84, 2.92]}, "next_atom_beyond_those_A": 3.26, "Voronoi_volume_A3": 12.3, "from_the_nearest_Cu_site_A": 2.0, "Bader_charge_e": -0.35}, "over_the_lowest_form_eV": {"r²SCAN": 1.06}}, {"form": "E", "Pd": {"height_A": 0.09, "neighbours_A": {"O": [2.19, 2.27, 2.54], "Cu": [2.34, 2.45, 2.49, 2.75], "Al": [2.58, 2.75]}, "next_atom_beyond_those_A": 3.04, "Voronoi_volume_A3": 12.9, "from_the_nearest_Cu_site_A": 0.26, "Bader_charge_e": -0.26}, "Cu_atom_farthest_off_a_site": {"height_A": 0.13, "neighbours_A": {"O": [2.13, 2.35, 2.37], "Cu": [2.32, 2.34]}, "next_atom_beyond_those_A": 2.63, "Voronoi_volume_A3": 11.5, "from_the_nearest_Cu_site_A": 2.09}, "Pd_to_that_A": 2.75, "host_atoms_well_off_their_sites": 1, "over_the_lowest_form_eV": {"r²SCAN": 1.3}}], "main_hops": [{"hop": 1, "between_forms": ["D", "one that isn't listed"], "atoms_that_move_A": [["Cu", 2.1]], "Cu_at_the_top": {"height_A": 0.11, "neighbours_A": {"O": [1.96, 2.42], "Cu": [2.26, 2.33, 2.6], "Al": [2.48]}, "next_atom_beyond_those_A": 2.65, "Voronoi_volume_A3": 12.7, "Bader_charge_e": 0.17}, "top_over_the_lowest_form_eV": {"r²SCAN": 1.69}}, {"hop": 2, "between_forms": ["D", "E"], "atoms_that_move_A": [["Pd", 2.66], ["Cu", 2.59]], "Pd_at_the_top": {"height_A": -0.01, "neighbours_A": {"O": [2.18, 2.54], "Cu": [2.32, 2.43, 2.59, 2.8], "Al": [2.56, 2.67]}, "next_atom_beyond_those_A": 2.89, "Voronoi_volume_A3": 13.7, "Bader_charge_e": -0.35}, "top_over_its_two_ends_eV": {"r²SCAN": [0.71, 0.47]}, "top_over_the_lowest_form_eV": {"r²SCAN": 1.76}}], "lowest_route_along_[-101]": {"hops_in_a_repeat": 6, "repeat_A": {"[-101]": 8.85, "[1-21]": 2.19}, "highest_hop": 2, "migration_barrier_eV": {"r²SCAN": 1.76, "PBEsol": 1.87, "RPBE": 1.39}}, "lowest_route_along_[1-21]": {"hops_in_a_repeat": 6, "repeat_A": {"[-101]": 8.85, "[1-21]": 2.19}, "highest_hop": 2, "migration_barrier_eV": {"r²SCAN": 1.76, "PBEsol": 1.87, "RPBE": 1.39}}}], "result": {"in the perfect crystal": {"carried_in_r²SCAN_by": "Pd in place of Cu, with one Cu vacancy", "activation_energy_eV": {"r²SCAN": 2.07, "PBEsol": 2.21, "RPBE": 1.82}}, "along [-101]": {"carried_in_r²SCAN_by": "Pd in place of Cu, with one Cu vacancy", "activation_energy_eV": {"r²SCAN": 1.98, "PBEsol": 2.08, "RPBE": 1.72}}, "along [1-21]": {"carried_in_r²SCAN_by": "Pd in place of Cu, with one Cu vacancy", "activation_energy_eV": {"r²SCAN": 1.98, "PBEsol": 2.08, "RPBE": 1.72}}, "easiest_top_over_the_lowest_state_in_the_perfect_crystal_eV": {"r²SCAN": 1.61, "PBEsol": 1.74, "RPBE": 1.38}, "easiest_direction_less_the_perfect_crystal_eV": {"r²SCAN": -0.08, "PBEsol": -0.12, "RPBE": -0.11}, "with_the_segregation_energy_counted": {"about": "That difference plus the segregation energy is the change in the activation energy of the flux of Pd, while it's dilute and in equilibrium with the perfect crystal. A strongly bound one soon fills its sites, and then gains less.", "easiest_direction_less_the_perfect_crystal_eV": {"r²SCAN": -0.46, "PBEsol": -0.46, "RPBE": -0.45}, "agreement": "The methods agree on the sign. In r²SCAN, PBEsol and RPBE that flux has a lower activation energy along the interface. They span 0.01 eV, or 2% of the largest."}, "log10_rates": {"about": "The common logarithm of (kT/h) exp(−E/kT), per second, with that activation energy as E. The prefactor is assumed, and entropies and correlation are left out, so it may be off by a few powers of ten.", "at_100_C": {"easiest direction": {"r²SCAN": -13.9, "PBEsol": -15.2, "RPBE": -10.3, "spread": 4.9}, "perfect crystal": {"r²SCAN": -15.1, "PBEsol": -17.0, "RPBE": -11.7, "spread": 5.3}}, "at_400_C": {"easiest direction": {"r²SCAN": -1.7, "PBEsol": -2.4, "RPBE": 0.3, "spread": 2.7}, "perfect crystal": {"r²SCAN": -2.4, "PBEsol": -3.4, "RPBE": -0.5, "spread": 2.9}}}}, "structures": {"of": "Pd in place of Cu, with one Cu vacancy, at the interface, relaxed in r²SCAN", "cell_A": [[8.8491, 2.1896, 0.0], [-6.3208, 6.5688, 0.0], [0.0, 0.0, 25.072]], "interface_at_z_A": 12.54, "symbols": "O O O O O O O O O O O O Al Al Al Al Cu Cu Cu Cu Cu Cu Cu Cu Cu Cu Cu Cu Cu Al Al Al Al O O O O O O O O O O O O Al Al Al Al Al Al Al Al O O O O O O O O O O O O Al Al Al Al Al Al Al Al O O O O O O O O O O O O Al Al Al Al Al Al Al Al Cu Cu Cu Cu Cu Cu Cu Cu Cu Cu Cu Cu Cu Cu Cu Cu Cu Cu Cu Cu Cu Cu Cu Cu Cu Cu Cu Cu Cu Cu Cu Cu Cu Cu Cu Cu Cu Cu Cu Cu Cu Cu Cu Cu Cu Cu Cu Cu Cu Cu Cu Cu Cu Cu Cu Cu Cu Cu Cu Cu Cu Cu Cu Cu Cu Cu Cu Cu Cu Cu Cu Cu Cu Cu Cu Cu Cu Cu Cu Cu Pd", "lowest_form_A": [[1.09, 8.31, 20.95], [-5.21, 5.55, 20.95], [0.33, 1.47, 20.95], [4.24, 5.03, 20.96], [-2.05, 2.28, 20.99], [-2.84, 4.76, 20.97], [-3.32, 7.21, 20.99], [-0.78, 6.64, 20.97], [4.77, 2.58, 20.96], [-0.18, 3.92, 20.97], [2.38, 3.34, 20.96], [1.58, 5.84, 20.99], [3.16, 6.22, 21.51], [6.34, 2.92, 21.51], [-1.26, 5.11, 21.52], [1.89, 1.81, 21.51], [3.82, 5.11, 23.73], [2.57, 7.31, 23.79], [7.57, 2.88, 23.79], [-2.49, 2.88, 23.58], [-3.76, 5.08, 23.58], [1.24, 0.76, 23.79], [0.01, 2.96, 23.58], [-1.26, 5.11, 23.91], [-2.58, 7.28, 23.58], [2.52, 2.94, 23.73], [1.28, 5.16, 23.58], [-0.04, 7.29, 23.58], [5.05, 2.9, 23.73], [4.47, 1.06, 13.67], [1.21, 4.44, 13.68], [-6.41, 6.51, 13.67], [5.65, 5.48, 13.65], [0.12, 5.56, 14.32], [-2.44, 6.15, 14.36], [-1.65, 3.61, 14.35], [3.36, 2.25, 14.33], [0.75, 2.88, 14.29], [-4.84, 6.9, 14.35], [-4.25, 4.48, 14.31], [2.03, 7.2, 14.32], [2.8, 4.69, 14.33], [-1.09, 1.18, 14.36], [5.17, 3.98, 14.35], [-0.34, 8.03, 14.33], [-1.29, 5.11, 15.3], [1.87, 1.84, 15.26], [3.13, 6.2, 15.28], [6.29, 2.91, 15.3], [-0.66, 2.56, 15.63], [-3.82, 5.84, 15.64], [3.77, 3.64, 15.63], [0.61, 6.93, 15.51], [6.69, 4.28, 16.55], [0.5, 1.49, 16.53], [-0.3, 4.08, 16.55], [3.54, 7.56, 16.55], [-2.66, 4.77, 16.55], [2.86, 0.81, 16.54], [2.26, 3.19, 16.53], [4.92, 2.59, 16.56], [4.13, 5.18, 16.54], [-0.88, 6.47, 16.54], [1.76, 5.86, 16.52], [7.28, 1.89, 16.53], [-6.34, 6.56, 17.44], [-3.18, 3.28, 17.46], [-1.9, 7.66, 17.45], [1.25, 4.39, 17.45], [-1.27, 5.11, 17.9], [1.89, 1.82, 17.89], [3.14, 6.2, 17.89], [6.31, 2.91, 17.9], [0.85, 3.02, 18.76], [-1.78, 3.61, 18.77], [-0.99, 1.04, 18.76], [-2.31, 6.3, 18.76], [-4.94, 6.9, 18.75], [-4.15, 4.32, 18.76], [5.27, 4.11, 18.77], [2.64, 4.7, 18.76], [3.44, 2.13, 18.77], [2.11, 7.39, 18.76], [-0.52, 7.99, 18.76], [0.28, 5.41, 18.77], [-0.64, 2.56, 19.79], [-3.8, 5.84, 19.79], [3.79, 3.65, 19.8], [0.63, 6.93, 19.79], [-6.32, 6.57, 20.01], [5.68, 5.48, 20.03], [4.43, 1.1, 20.03], [1.26, 4.37, 20.03], [5.12, 4.36, 0.66], [3.86, 6.57, 0.69], [-6.28, 6.56, 0.74], [-1.2, 2.21, 0.65], [-2.51, 4.33, 0.7], [-3.73, 6.54, 0.65], [1.3, 2.2, 0.7], [0.09, 4.37, 0.68], [-1.23, 6.6, 0.7], [3.82, 2.17, 0.67], [2.58, 4.39, 0.67], [1.28, 6.56, 0.66], [6.36, 2.16, 0.7], [6.41, 3.63, 2.73], [5.13, 5.81, 2.75], [-4.97, 5.82, 2.75], [0.08, 1.45, 2.76], [-1.18, 3.64, 2.73], [-2.44, 5.82, 2.74], [2.6, 1.43, 2.73], [1.36, 3.64, 2.76], [0.08, 5.82, 2.74], [5.13, 1.45, 2.76], [3.88, 3.63, 2.73], [2.61, 5.83, 2.73], [1.34, 8.01, 2.76], [-2.4, 2.9, 4.79], [-3.67, 5.09, 4.8], [1.38, 0.7, 4.82], [0.12, 2.91, 4.81], [-1.14, 5.09, 4.82], [-2.41, 7.27, 4.81], [2.66, 2.9, 4.81], [1.39, 5.1, 4.82], [0.12, 7.28, 4.83], [5.18, 2.9, 4.82], [3.91, 5.08, 4.8], [2.64, 7.27, 4.83], [7.7, 2.9, 4.83], [-1.11, 2.17, 6.89], [-2.38, 4.35, 6.86], [-3.64, 6.54, 6.88], [1.41, 2.16, 6.84], [0.15, 4.37, 6.89], [-1.1, 6.55, 6.9], [3.95, 2.15, 6.89], [2.7, 4.36, 6.87], [1.41, 6.54, 6.94], [6.48, 2.15, 6.91], [5.22, 4.34, 6.86], [3.94, 6.54, 6.87], [-6.18, 6.54, 6.91], [0.19, 1.43, 8.93], [-1.1, 3.63, 8.94], [-2.32, 5.8, 8.93], [2.69, 1.42, 8.93], [1.47, 3.63, 8.88], [0.19, 5.8, 9.03], [5.26, 1.42, 8.99], [4.0, 3.6, 8.92], [2.73, 5.82, 8.99], [1.46, 8.0, 9.04], [6.52, 3.6, 8.97], [5.25, 5.77, 8.89], [-4.87, 5.8, 8.95], [1.43, 0.7, 11.05], [0.28, 2.94, 10.87], [-0.99, 5.02, 11.15], [2.71, 2.9, 10.92], [1.53, 5.07, 11.07], [0.29, 7.26, 11.12], [5.29, 2.89, 11.06], [4.05, 5.07, 11.0], [2.8, 7.29, 11.16], [7.84, 2.9, 11.11], [-2.31, 2.86, 11.05], [-3.52, 4.96, 10.87], [3.79, 3.61, 12.88], [-3.89, 5.97, 12.88], [-0.76, 2.49, 12.88], [-2.31, 7.25, 11.18]], "top_of_the_easiest_route_A": [[1.09, 8.31, 20.95], [-5.21, 5.55, 20.95], [0.33, 1.47, 20.95], [4.24, 5.03, 20.96], [-2.05, 2.28, 20.99], [-2.84, 4.76, 20.97], [-3.32, 7.21, 20.99], [-0.78, 6.64, 20.97], [4.77, 2.58, 20.96], [-0.18, 3.92, 20.97], [2.38, 3.34, 20.96], [1.58, 5.84, 20.99], [3.16, 6.22, 21.51], [6.34, 2.92, 21.51], [-1.26, 5.11, 21.52], [1.89, 1.81, 21.51], [3.82, 5.11, 23.73], [2.57, 7.31, 23.79], [7.57, 2.88, 23.79], [-2.49, 2.88, 23.58], [-3.76, 5.08, 23.58], [1.24, 0.76, 23.79], [0.01, 2.96, 23.58], [-1.26, 5.11, 23.91], [-2.58, 7.28, 23.58], [2.52, 2.94, 23.73], [1.28, 5.16, 23.58], [-0.04, 7.29, 23.58], [5.05, 2.9, 23.73], [4.46, 1.09, 13.64], [1.3, 4.33, 13.63], [-6.29, 6.56, 13.64], [5.71, 5.48, 13.65], [0.25, 5.52, 14.35], [-2.33, 6.17, 14.38], [-1.59, 3.61, 14.35], [3.4, 2.26, 14.35], [0.78, 2.84, 14.32], [-4.73, 6.89, 14.32], [-4.2, 4.48, 14.32], [2.08, 7.25, 14.37], [2.84, 4.7, 14.35], [-1.04, 1.15, 14.37], [5.23, 3.97, 14.36], [-0.3, 7.98, 14.3], [-1.23, 5.1, 15.3], [1.92, 1.82, 15.28], [3.2, 6.19, 15.29], [6.34, 2.9, 15.3], [-0.61, 2.54, 15.63], [-3.77, 5.84, 15.63], [3.81, 3.64, 15.64], [0.66, 6.92, 15.63], [6.73, 4.27, 16.55], [0.54, 1.47, 16.54], [-0.26, 4.07, 16.55], [3.58, 7.56, 16.54], [-2.62, 4.76, 16.55], [2.9, 0.8, 16.55], [2.3, 3.18, 16.54], [4.96, 2.57, 16.54], [4.16, 5.18, 16.55], [-0.84, 6.46, 16.55], [1.81, 5.85, 16.55], [7.32, 1.88, 16.55], [-6.3, 6.56, 17.45], [-3.14, 3.28, 17.46], [-1.88, 7.65, 17.46], [1.28, 4.37, 17.46], [-1.25, 5.1, 17.91], [1.91, 1.82, 17.9], [3.17, 6.2, 17.91], [6.33, 2.91, 17.91], [0.86, 3.01, 18.76], [-1.77, 3.61, 18.77], [-0.97, 1.03, 18.76], [-2.3, 6.3, 18.77], [-4.92, 6.89, 18.76], [-4.12, 4.32, 18.76], [5.29, 4.11, 18.77], [2.66, 4.7, 18.77], [3.46, 2.13, 18.76], [2.13, 7.39, 18.76], [-0.5, 7.98, 18.76], [0.3, 5.41, 18.77], [-0.63, 2.55, 19.8], [-3.79, 5.84, 19.8], [3.8, 3.65, 19.81], [0.64, 6.93, 19.8], [-6.32, 6.57, 20.02], [5.68, 5.48, 20.04], [4.43, 1.1, 20.04], [1.27, 4.37, 20.04], [5.04, 4.38, 0.66], [3.79, 6.59, 0.69], [-6.35, 6.58, 0.73], [-1.28, 2.23, 0.64], [-2.59, 4.36, 0.68], [-3.81, 6.56, 0.65], [1.22, 2.22, 0.68], [0.02, 4.38, 0.69], [-1.31, 6.62, 0.68], [3.75, 2.2, 0.66], [2.5, 4.41, 0.66], [1.21, 6.58, 0.64], [6.28, 2.18, 0.69], [6.27, 3.66, 2.71], [4.99, 5.85, 2.74], [-5.12, 5.86, 2.74], [-0.06, 1.48, 2.74], [-1.32, 3.68, 2.72], [-2.59, 5.85, 2.72], [2.46, 1.47, 2.72], [1.22, 3.67, 2.74], [-0.07, 5.86, 2.72], [4.99, 1.49, 2.75], [3.73, 3.67, 2.72], [2.46, 5.87, 2.72], [1.2, 8.04, 2.74], [-2.62, 2.95, 4.78], [-3.89, 5.15, 4.78], [1.17, 0.76, 4.8], [-0.09, 2.96, 4.78], [-1.36, 5.14, 4.79], [-2.63, 7.33, 4.79], [2.45, 2.96, 4.79], [1.18, 5.15, 4.79], [-0.09, 7.33, 4.8], [4.97, 2.95, 4.79], [3.7, 5.15, 4.79], [2.43, 7.33, 4.81], [7.49, 2.95, 4.8], [-1.4, 2.24, 6.83], [-2.67, 4.43, 6.82], [-3.93, 6.61, 6.87], [1.15, 2.25, 6.83], [-0.12, 4.42, 6.84], [-1.39, 6.6, 6.85], [3.67, 2.22, 6.85], [2.42, 4.44, 6.85], [1.14, 6.62, 6.9], [6.2, 2.22, 6.87], [4.94, 4.4, 6.85], [3.67, 6.63, 6.86], [-6.45, 6.62, 6.88], [-0.14, 1.57, 8.86], [-1.49, 3.74, 8.86], [-2.69, 5.9, 8.91], [2.36, 1.49, 8.94], [1.15, 3.73, 8.87], [-0.16, 5.85, 8.94], [4.9, 1.5, 8.89], [3.64, 3.66, 8.91], [2.39, 5.91, 8.95], [1.13, 8.12, 9.01], [6.21, 3.68, 8.95], [4.89, 5.83, 8.87], [-5.26, 5.94, 8.97], [-0.2, 0.79, 11.14], [-0.23, 3.18, 10.76], [-1.55, 5.18, 11.14], [-2.71, 7.32, 11.05], [1.06, 5.2, 11.06], [-0.24, 7.34, 10.89], [4.92, 2.9, 10.92], [3.66, 5.08, 10.96], [2.39, 7.24, 11.08], [-2.67, 2.9, 11.11], [-4.0, 5.03, 10.8], [0.8, 6.84, 12.87], [3.88, 3.66, 12.89], [-3.63, 5.93, 12.85], [-0.8, 2.44, 12.84], [2.24, 2.92, 11.13]]}, "run_times": ["search for forms and paths on the learned potential PET-MAD, 21 runs (107 to 176 atoms): 2 to 4,101 s each on 8 vCPUs (AMD EPYC, Intel Xeon).", "search for forms and paths on the learned potential PET-MAD, 2 runs (174 to 176 atoms): 3,301 to 6,438 s each on 16 vCPUs (AMD EPYC, Intel Xeon).", "force constants on the learned potential PET-MAD, from which DFT's optimiser starts, 20 runs (174 to 176 atoms): 51 to 321 s each on 8 vCPUs (AMD EPYC, Intel Xeon).", "r²SCAN relaxations of forms, paths and saddles in the DFT code, 25 runs (174 to 176 atoms): 10 to 121 s each on one H100.", "r²SCAN single point, with a search for lower electronic states, in the DFT code, 22 runs (107 to 176 atoms): 37 to 71 s each on one H100.", "PBEsol stresses of the perfect crystal, for its lattice, in the DFT code (1 atoms): 4 s on 16 vCPUs (AMD EPYC).", "PBEsol single point, with a search for lower electronic states, in the DFT code, 12 runs (107 to 176 atoms): 25 to 43 s each on one H100.", "RPBE stresses of the perfect crystal, for its lattice, in the DFT code (1 atoms): 5 s on 16 vCPUs (AMD EPYC).", "RPBE single point, with a search for lower electronic states, in the DFT code, 12 runs (107 to 176 atoms): 25 to 37 s each on one H100.", "r²SCAN single point, with a search for lower electronic states, in the DFT code, 2 runs (108 to 175 atoms): 441 to 861 s each on 16 vCPUs (AMD EPYC).", "PBEsol single point, with a search for lower electronic states, in the DFT code, 2 runs (108 to 175 atoms): 281 to 433 s each on 16 vCPUs (AMD EPYC).", "RPBE single point, with a search for lower electronic states, in the DFT code, 2 runs (108 to 175 atoms): 298 to 489 s each on 16 vCPUs (AMD EPYC).", "r²SCAN relaxations of forms, paths and saddles in the DFT code, 8 runs (107 to 108 atoms): 210 to 524 s each on 8 vCPUs (AMD EPYC 9755)."]}